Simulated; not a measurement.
{"material": "AlN with Gd on 33.3% of the cation sites, as a (0001) film at +2% biaxial strain", "wanted": "its permittivity, stiffness and piezoelectric constants", "series": ["AlN with 16 X on cation sites, in a cell of 48 formula units, as a film at +2% strain: the element X changes", "AlN with n Gd on cation sites, in a cell of 48 formula units, as a film at +2% strain: the number n changes", "AlN with 16 Gd on cation sites, in a cell of 48 formula units, as a film: the strain changes"], "method": "Plane-wave PAW DFT in our DFT code, at 0 K, in a neutral periodic cell of 48 formula units, Al32Gd16N48, with a smooth cutoff centred at 570 eV (510 in HSE06). Structures were searched with the learned potential PET-MAD, and relaxed on the forces of r²SCAN+rVV10. The cations are in one fixed quasi-random arrangement. The film is a bulk cell with no surfaces, whose plane is held at this strain from the same composition's stress-free wurtzite phase (positive is tensile). Its height is free. The 4f shell of Gd is held in the core. Values in r²SCAN, PBEsol and LDA are each relaxed again in that functional, on its own lattice. Gaps are between the last filled and the first empty level on four k-points that include Γ, after a search for lower electronic states, and HSE06's are on the r²SCAN+rVV10 structures. Optical permittivities and Born charges are by perturbation theory, on k-points that our DFT code refines. The ions' harmonic response, the stiffness and the Berry phases are by finite differences on the k-point (¼, ¼, ¼).", "definitions": "Permittivities are relative and at fixed strain, stiffnesses are at fixed field, and piezoelectric constants are the proper ones. All are those of one domain, with no part from moving walls, hopping defects or a change of phase. Axis 3 is c, from a cation to the anion that it bonds along c, and the tensors are averaged about it. d33f = e33/C33 and e31f = e31 − e33·C13/C33 are a clamped film's, kt² = e33²/(e33² + ε₀·ε33·C33), and the sound speed is the longitudinal one at open circuit. Stiffnesses are the slopes of the stress in the strained state, and C13 is that of σ3. The effective polar frequency is that at which one vibration with all the Born charges' strength would give the ions' part of the permittivity. The shifts are means along axis 3, for a field or a strain along it, and linearity is tested only there. Coordinations are Hoppe's effective ones.", "known_errors": ["Mean errors of r²SCAN+rVV10 against measurements at room temperature, with marks that were set beforehand: undoped wurtzites' stiffness, 5% on 15 values (mark 10%); undoped wurtzites' piezoelectric constants, 17% on 6 values (mark 20%); undoped wurtzites' static permittivity, 8% on 5 values (mark 15%); AlScN's stiffness, 5% on 14 values (mark 10%) and 8% on 6 changes with doping (mark 50%); AlScN's piezoelectric constants e, 10% on 11 values (mark 20%) and 22% on 2 changes with doping (mark 50%); AlScN's piezoelectric constants d, 13% on 7 values (mark 30%); d33 in wurtzite alloys other than AlScN, 57% on 4 values (mark 30%), which misses; their gain in d33, 37% on 6 changes with doping (mark 50%); AlN alloys' coupling, 36% on 7 values (mark 30%) and 65% on 2 changes with doping (mark 50%), which misses; AlN alloys' sound speed, 6% on 5 values (mark 7%) and 20% on 3 changes with doping (mark 50%); AlN alloys' static permittivity, 19% on 8 values (mark 20%); wurtzites' optical permittivity, 12% on 11 values (mark 10%) and 37% on 5 changes with doping (mark 50%), which misses.", "For AlN and its alloys alone, the sizes were off by these amounts: static permittivity −35 to +15% (9 values); constants e −13 to +24% (14 values); constants d −22 to +28% (9 values); coupling −4 to +94% (7 values); stiffness −16 to +14% (19 values); optical permittivity −6 to −3% (3 values).", "Most alloys' measured values are films' or resonators', and laboratories differ by up to about half, so that error may not all be the method's. Strained films, GaN's piezoelectric constants and hosts other than AlN, GaN and ZnO weren't checked against measurements.", "Against denser k-meshes, in three alloys, the semilocal permittivities, stiffnesses and e33 moved by 0.2% at most, and the shears' e by under 2%.", "In 8 polar cells VASP, along our DFT code's patterns of shifts, differed on average by 12.6% in the ions' part of ε33, 1.2% in e33 and 0.3% in C33.", "In 12 nitride alloys, the standard deviation between two or three quasi-random arrangements was 0 to 8% in e33, 1 to 12% in d33f and 0 to 5% in ε33."], "phases": {"wurtzite": {"static_permittivity_33": {"r²SCAN+rVV10": 14.81, "r²SCAN": 14.96, "PBEsol": 15.72, "LDA": 15.31}, "static_permittivity_11": {"r²SCAN+rVV10": 11.21, "r²SCAN": 11.28, "PBEsol": 11.7, "LDA": 11.48}, "optical_permittivity_33": {"r²SCAN+rVV10": 5.49, "r²SCAN": 5.45, "PBEsol": 6.05, "LDA": 5.97}, "optical_permittivity_11": {"r²SCAN+rVV10": 5.44, "r²SCAN": 5.41, "PBEsol": 5.96, "LDA": 5.91}, "e33_C_per_m2": {"r²SCAN+rVV10": 2.14, "r²SCAN": 2.08, "PBEsol": 2.31, "LDA": 2.38}, "e31_C_per_m2": {"r²SCAN+rVV10": -0.66, "r²SCAN": -0.63, "PBEsol": -0.68, "LDA": -0.71}, "e15_C_per_m2": {"r²SCAN+rVV10": -0.31, "r²SCAN": -0.29, "PBEsol": -0.3, "LDA": -0.32}, "d33f_pm_per_V": {"r²SCAN+rVV10": 9.7, "r²SCAN": 9.53, "PBEsol": 11.51, "LDA": 11.22}, "e31f_C_per_m2": {"r²SCAN+rVV10": -1.73, "r²SCAN": -1.66, "PBEsol": -1.94, "LDA": -2.02}, "thickness_coupling_kt2_percent": {"r²SCAN+rVV10": 13.6, "r²SCAN": 13.0, "PBEsol": 16.1, "LDA": 16.5}, "C33_GPa": {"r²SCAN+rVV10": 220, "r²SCAN": 219, "PBEsol": 201, "LDA": 212}, "C11_GPa": {"r²SCAN+rVV10": 231, "r²SCAN": 230, "PBEsol": 222, "LDA": 233}, "C12_GPa": {"r²SCAN+rVV10": 114, "r²SCAN": 111, "PBEsol": 112, "LDA": 120}, "C13_GPa": {"r²SCAN+rVV10": 111, "r²SCAN": 109, "PBEsol": 110, "LDA": 116}, "C44_GPa": {"r²SCAN+rVV10": 79, "r²SCAN": 80, "PBEsol": 76, "LDA": 79}, "sound_speed_along_c_km_per_s": {"r²SCAN+rVV10": 6.87, "r²SCAN": 6.84, "PBEsol": 6.65, "LDA": 6.77}, "gap_eV": {"r²SCAN+rVV10": 2.77, "r²SCAN": 2.8, "PBEsol": 2.36, "LDA": 2.32, "HSE06": 3.52}, "lattice_constants_A": {"r²SCAN+rVV10": [3.417, 5.134], "r²SCAN": [3.423, 5.146], "PBEsol": [3.421, 5.11], "LDA": [3.393, 5.066]}, "what_explains_them_in_r²SCAN+rVV10": {"c_over_a": 1.502, "mean_u": 0.3986, "least_and_most_buckling_of_a_column_A": [0.18, 0.71], "volume_per_cation_site_A3": 25.95, "density_g_per_cm3": 5.402, "by_element": {"Al": {"coordination": 3.9, "bond_A": 1.938, "bader_charge_e": 2.48, "born_charge_11_33_e": [2.65, 2.75], "shift_against_N_pm_per_MV_per_cm": 0.36, "shift_against_N_pm_per_percent_of_strain": 1.07}, "Gd": {"coordination": 4.1, "bond_A": 2.279, "bader_charge_e": 1.87, "born_charge_11_33_e": [3.18, 3.44], "shift_against_N_pm_per_MV_per_cm": 0.56, "shift_against_N_pm_per_percent_of_strain": 1.99}, "N": {"coordination": 3.3, "bond_A": 1.983, "bader_charge_e": -2.27, "born_charge_11_33_e": [-2.83, -2.98]}}, "mean_stress_in_the_plane_GPa": 4.9, "effective_polar_frequency_11_33_per_cm": [504, 417], "ions'_part_of_the_permittivity_33": {"linear": 9.32, "between fields of ±1 MV/cm": 9.3}, "with_the_ions_clamped": {"e33_C_per_m2": -0.48, "C33_GPa": 342}, "ions'_part_of_e33_C_per_m2": {"linear": 2.62, "between strains of ±0.5%": 2.62}}}}, "changes": {"from": "AlN with Gd on 33.3% of the cation sites, as a (0001) film at 0% biaxial strain", "the wurtzite phase's static permittivity along c": {"r²SCAN+rVV10": 1.04, "r²SCAN": 1.08, "PBEsol": 1.23, "LDA": 1.14, "methods_agree_on_the_sign": "yes"}, "the wurtzite phase's e33, in C/m²": {"r²SCAN+rVV10": 0.33, "r²SCAN": 0.33, "PBEsol": 0.38, "LDA": 0.37, "methods_agree_on_the_sign": "yes"}, "the wurtzite phase's d33 with its plane clamped, in pm/V": {"r²SCAN+rVV10": 2.1, "r²SCAN": 2.15, "PBEsol": 2.72, "LDA": 2.5, "methods_agree_on_the_sign": "yes"}, "the wurtzite phase's thickness coupling kt², in %": {"r²SCAN+rVV10": 3.4, "r²SCAN": 3.5, "PBEsol": 4.4, "LDA": 4.3, "methods_agree_on_the_sign": "yes"}, "the wurtzite phase's C33, in GPa": {"r²SCAN+rVV10": -18, "r²SCAN": -19, "PBEsol": -19, "LDA": -18, "methods_agree_on_the_sign": "yes"}}, "r²SCAN+rVV10_structure_of_the_wurtzite_phase": {"cell_A": [[10.25, 0.0, 0.0], [0.0, 11.836, 0.0], [0.0, 0.0, 10.267]], "fractional_positions": {"Al": "0.9986 0.0183 0.9986; 0.1659 0.2405 0.0009; 0.9954 0.1557 0.2492; 0.9916 0.0143 0.5051; 0.1403 0.2577 0.5028; 0.9910 0.1730 0.7520; 0.1578 0.4108 0.7519; 0.9882 0.6773 0.2672; 0.1488 0.9305 0.2622; 0.9838 0.4945 0.5173; 0.9884 0.6726 0.7433; 0.1537 0.9241 0.7546; 0.3289 0.1683 0.2691; 0.5114 0.4044 0.2667; 0.5188 0.2471 0.4872; 0.3416 0.4932 0.0105; 0.5055 0.7423 0.9962; 0.5221 0.9202 0.2646; 0.5236 0.7506 0.5099; 0.5142 0.9051 0.7437; 0.8302 0.2436 0.9914; 0.6775 0.1548 0.2673; 0.6820 0.9952 0.5050; 0.8331 0.2476 0.5096; 0.6773 0.1615 0.7386; 0.8278 0.4106 0.7457; 0.6528 0.4947 0.9953; 0.8425 0.9231 0.2667; 0.6829 0.5020 0.5117; 0.8274 0.7502 0.5126; 0.6759 0.6668 0.7485; 0.8440 0.9270 0.7409", "Gd": "0.1545 0.4079 0.2312; 0.9888 0.4941 0.9724; 0.1490 0.7593 0.0029; 0.1508 0.7608 0.4929; 0.3387 0.9935 0.0038; 0.5069 0.2561 0.0154; 0.3433 0.9989 0.4837; 0.3255 0.1646 0.7289; 0.5096 0.4125 0.7340; 0.3431 0.6771 0.2384; 0.3288 0.4895 0.4823; 0.3362 0.6729 0.7481; 0.6737 0.0009 0.9944; 0.8304 0.4063 0.2504; 0.8226 0.7629 0.9879; 0.6751 0.6656 0.2474", "N": "0.9954 0.0029 0.1914; 0.1631 0.2174 0.1890; 0.9881 0.1705 0.4397; 0.1256 0.4108 0.4495; 0.0009 0.0139 0.6900; 0.1323 0.2611 0.6885; 0.9987 0.1773 0.9408; 0.1870 0.4021 0.9573; 0.9870 0.5335 0.1893; 0.1453 0.7683 0.2358; 0.9688 0.6522 0.4560; 0.1394 0.9443 0.4410; 0.9944 0.4985 0.7118; 0.1405 0.7647 0.7179; 0.9871 0.6697 0.9214; 0.1449 0.9404 0.9379; 0.3427 0.0019 0.2383; 0.5063 0.2387 0.2411; 0.3226 0.1981 0.4565; 0.5348 0.4094 0.4546; 0.3348 0.9691 0.7103; 0.5250 0.2298 0.6732; 0.3233 0.1737 0.9472; 0.4935 0.4319 0.9481; 0.3549 0.4794 0.2120; 0.5151 0.7808 0.1768; 0.3576 0.6835 0.4676; 0.5390 0.9029 0.4469; 0.3074 0.4874 0.6981; 0.5323 0.7528 0.6903; 0.3424 0.6559 0.9838; 0.5101 0.8868 0.9233; 0.6775 0.0004 0.2202; 0.8321 0.2212 0.1809; 0.6808 0.1593 0.4514; 0.8307 0.4104 0.4724; 0.6756 0.9981 0.6947; 0.8332 0.2480 0.6940; 0.6805 0.1745 0.9215; 0.7989 0.3999 0.9373; 0.6463 0.4810 0.1810; 0.8527 0.7722 0.2094; 0.6746 0.6626 0.4646; 0.8422 0.9178 0.4568; 0.6938 0.5134 0.6932; 0.8324 0.7583 0.7015; 0.6481 0.6495 0.9392; 0.8603 0.9398 0.9225"}}, "run_times": ["one phase's search with PET-MAD, and its r²SCAN+rVV10 relaxations in our DFT code (96 atoms): 196 s on 4 vCPUs (AMD EPYC).", "one phase's search with PET-MAD, and its r²SCAN+rVV10 relaxations in our DFT code (96 atoms): 197 s on 8 vCPUs (AMD EPYC).", "one phase's r²SCAN+rVV10 relaxations in our DFT code as a clamped film, with starts and steps from PET-MAD (96 atoms): 156 s on 8 vCPUs (AMD EPYC).", "r²SCAN+rVV10 relaxations and responses to fields and strains, for 1 phase, in our DFT code (96 atoms): 970 s on 16 vCPUs (Intel Xeon).", "the phases relaxed again in r²SCAN, in our DFT code, with steps from PET-MAD (96 atoms): 57 s on 8 vCPUs (AMD EPYC).", "r²SCAN relaxations and responses to fields and strains, for 1 phase, in our DFT code (96 atoms): 431 s on 16 vCPUs (AMD EPYC).", "the phases relaxed again in PBEsol, in our DFT code, with steps from PET-MAD (96 atoms): 70 s on 8 vCPUs (AMD EPYC).", "PBEsol relaxations and responses to fields and strains, for 1 phase, in our DFT code (96 atoms): 335 s on 16 vCPUs (AMD EPYC).", "the phases relaxed again in LDA, in our DFT code, with steps from PET-MAD (96 atoms): 109 s on 8 vCPUs (AMD EPYC).", "LDA relaxations and responses to fields and strains, for 1 phase, in our DFT code (96 atoms): 267 s on 16 vCPUs (AMD EPYC).", "HSE06 single points in our DFT code, with a search for lower electronic states (96 atoms): 413 s on 16 vCPUs (Intel Xeon)."]}